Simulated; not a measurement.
{"formula": "Cs2Co3F8", "space_group": "C2/m", "property": "relaxed structure and formation energy", "method": {"name": "r²SCAN+U (U = 2.3 eV on Co)", "program": "dft", "known_error": "On oxides and halides with a U in our tests, it missed measured formation enthalpies by 0.03 eV per atom and volumes by 1% on average. Its competing phases and elements may have used any of our builds. Put on one zero, their energies agreed within 0.13 meV per atom in nine of ten, but about one magnetic run in fifty ended in another state."}, "notes": ["A learned potential took the relaxation's first steps, and DFT finished it. No distortion of lower symmetry was looked for, except any that an order of spins or orbitals brings, so the crystal may be unstable against one.", "The hull is built from a list of measured and predicted phases of these elements, in the same method. Most of those were relaxed by a learned potential and then loosely by DFT, which in a few left the potential's cell as it was.", "The energies of the metals with a U, and of O₂, F₂ and Cl₂, each have a shift that is fitted to measured formation enthalpies.", "In our tests on fluorides of Cr and Co, the method favoured the metal's higher valence by about 0.2 eV per metal atom, which bears on the energy above the hull.", "A label such as Co1 counts that element's sites, in the structure's order.", "The formation energy is relative to bcc Cs, Co's fitted energy and F₂'s fitted energy.", "Our list of phases has no other structure of this formula, so none was compared.", "In our tests on five chlorides and bromides, the gap in r²SCAN with a U was up to 1.5 eV too narrow. We have tested no fluoride, whose gap may be several eV too narrow.", "r²SCAN+U can choose the wrong magnetic order, or give one to a crystal that really has none."], "caution": "Some of these results are doubtful; see the notes after them.", "structure": {"cell": {"a": 13.778, "b": 6.407, "c": 5.502, "beta": 107.98}, "sites": [["Cs", "4i", 0.2757, 0, 0.8171], ["Co", "2a", 0, 0, 0], ["Co", "4h", 0, 0.254, 0.5], ["F", "4i", 0.0812, 0, 0.4], ["F", "4i", 0.4074, 0, 0.5128], ["F", "8j", 0.0786, 0.2179, 0.8746]], "relaxed_in": "r²SCAN+U (U = 2.3 eV on Co)", "before_relaxation": {"source": "a calculated one from the Alexandria database", "space_group": "C2/m", "cell": {"a": 13.962, "b": 6.491, "c": 5.58, "beta": 108.87}, "sites": [["Cs", "4i", 0.2775, 0, 0.815], ["Co", "2a", 0, 0, 0], ["Co", "4h", 0, 0.2564, 0.5], ["F", "4i", 0.0824, 0, 0.3982], ["F", "4i", 0.407, 0, 0.5133], ["F", "8j", 0.0789, 0.2138, 0.8725]]}}, "values": {"formation_energy_eV_per_atom": -2.541, "energy_above_hull_meV_per_atom": 44, "band_gap_eV": 3.66, "gap_is_direct": false, "least_direct_gap_eV": 3.69, "density_g_per_cm3": 4.27, "volume_Å3_per_atom": 17.77, "magnetic_order": "ferromagnetic", "kind_of_order_is_decided_in_this_method": false, "net_moment_μB_per_formula_unit": 9.0, "dimensions_of_bonding": 3, "is_polar": false, "nearest_neighbours_Å": {"Co–F": 2.01, "Cs–F": 2.82}, "neighbours": {"Cs": "6 F at 2.82 to 3.15 Å [1 more F at 3.70 Å]", "Co1": "6 F (4 at 2.01 and 2 at 2.14 Å) [CoF₆ octahedron, angles 79 to 101°]", "Co2": "6 F (2 at 2.02, 2 at 2.04 and 2 at 2.14 Å) [CoF₆ octahedron, angles 79 to 101°]", "F1": "3 Co at 2.14 Å and 1 Cs at 2.94 Å", "F2": "2 Co at 2.04 Å (101° apart) and 1 Cs at 2.82 Å", "F3": "2 Co at 2.01 and 2.02 Å (105° apart) and 2 Cs at 2.84 and 3.15 Å"}, "shortest_distances_of_other_pairs_Å": {"Co–Co": 3.15, "Cs–Cs": 3.96}, "lowest_mixture_of_other_formulas": [{"formula": "CsCoF3", "space_group": "R-3m", "share_of_atoms": 0.769, "formation_energy_eV_per_atom": -2.651, "structure_is_from": "the Materials Project"}, {"formula": "CoF2", "space_group": "P4_2/mnm", "share_of_atoms": 0.231, "formation_energy_eV_per_atom": -2.363, "structure_is_from": "the Materials Project"}], "energy_above_that_mixture_meV_per_atom": 44}, "notes_on_the_results": {"notes": ["The lowest orders that were compared lie within 1 meV per magnetic atom of each other, so in this method the crystal would order only below about 10 K, if at all, unless other pairs of spins couple more strongly.", "Through its 6 F, each Co shares edges with 4 Co. That count leaves out Cs.", "The magnetic order is undecided, since the lowest states are too close to rank with confidence.", "Occupations of the d shells' natural orbitals, out of 1 for each spin, with U = 2.3 eV on Co: Co1, majority 1.00 × 5 and minority 1.00, 0.99, 0.11, 0.07, 0.03; Co2, majority 1.00 × 5 and minority 1.00 × 2, 0.09, 0.08, 0.03.", "The electrons with a U may settle in several states, and this is the lowest that a search found in this cell.", "The band gap is indirect, from the zone-boundary point k = (0, 0, 0.5) to the zone-boundary point k = (0.5, 0.5, −0.5). Both edges of the gap belong to the minority spin. The least direct gap within one spin lies at the zone-boundary point k = (0, 0, 0.5). Here k is in the reciprocal axes of the conventional cell."]}, "run_times": {"relaxation_and_ground_state": ["The learned potential PET-OMat, first guess at the structure, which DFT may not use (13 atoms): 8 s on 4 vCPUs (Intel Xeon).", "r²SCAN+U single point, 11 runs (13 atoms): from 7 s (48 k-points, light settings) to 34 s (48 k-points, spin-polarised) on 4 vCPUs, summing to 2.5 min.", "r²SCAN+U single point, 16 runs (spin-polarised): from 9 s (26 atoms, 24 k-points, light settings) to 66 s (26 atoms, 108 k-points) on 16 vCPUs (Intel Xeon), summing to 5.7 min.", "r²SCAN+U search for the lowest filling of the orbitals, 2 runs (13 atoms, 15 k-points, spin-polarised, light settings): 11 s to 3.1 min each on 4 vCPUs.", "r²SCAN+U relaxation (13 atoms, 48 k-points, spin-polarised, 5 steps): 14 s on 16 vCPUs (Intel Xeon).", "r²SCAN+U single point with band energies, 2 runs (13 atoms, 216 k-points, spin-polarised): 15 s (bands at 22 k-points) and 30 s (bands at 89 k-points) on 16 vCPUs (Intel Xeon).", "Together these used 2.2 vCPU-hours."]}}